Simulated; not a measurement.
{"formula": "Cs2(AsF6)Cl", "space_group": "R-3m", "property": "spin–orbit splittings at the band edges", "method": {"name": "r²SCAN with spin–orbit coupling", "program": "dft", "known_error": "In our tests on 11 semiconductors with no atom heavier than tellurium, r²SCAN's split-off energies were typically 5% under the measured ones (in Carrier and Wei, arXiv:cond-mat/0403409), while its gaps are usually too narrow, and its spin splittings have had only one test against measurement (Sakano et al., arXiv:1205.3005)."}, "notes": ["The bands, and so the gap, were made self-consistent with spin–orbit coupling, with no atom moved.", "The crystal has an inversion, which with time reversal keeps every level twofold, so no band's spins are split.", "Coordinates of k are in the reciprocal axes of the conventional cell.", "The remaining notes are on the crystal's structure and ground state.", "The gap of a halide in r²SCAN is typically 25 to 35% too narrow, by our tests."], "values": {"r²SCAN_gap_without_the_coupling_eV": 4.01, "r²SCAN_gap_with_the_coupling_eV": 4.0, "valence_top_at": "near k = (0.33, 0.33, 0)", "conduction_bottom_at": "Γ", "valence_spin_splitting_meV": 0, "valence_spin_splitting_coefficient_α_eV_Å": 0, "conduction_spin_splitting_meV": 0, "conduction_spin_splitting_coefficient_α_eV_Å": 0}, "structure": {"cell": {"a": 5.392, "c": 54.613}, "sites": [["Cs", "6c", 0, 0, 0.1173], ["Cs", "6c", 0, 0, 0.284], ["As", "3a", 0, 0, 0], ["As", "3b", 0, 0, 0.5], ["Cl", "6c", 0, 0, 0.4166], ["F", "18h", 0.1516, 0.8484, 0.0185], ["F", "18h", 0.152, 0.848, 0.4816]], "relaxed_in": "r²SCAN", "starting_structure": "a calculated one from the Alexandria database"}, "ground_state": {"method": "r²SCAN", "program": "dft", "energy_above_hull_meV_per_atom": 21, "magnetic_order": "none"}, "notes_on_the_results": {"notes": ["Without the coupling, neither edge is a threefold level that lies clear of the other bands, so no split-off energy is given."]}, "run_times": {"this_property": ["r²SCAN+SOC single point with band energies (20 atoms, 25 k-points, with a search for the band edges over many further k-points): 19 s on 16 vCPUs (Intel Xeon)."]}}